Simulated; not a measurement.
{"formula": "C9H15GdO12", "space_group": "Cc", "property": "electric field gradients and quadrupole couplings", "method": {"name": "r²SCAN+rVV10", "program": "dft", "known_error": "In our tests on 74 crystals, none a known magnet or with a U, 83 quadrupole couplings lay typically 10% from the measured ones, but small ones can be far off, and in four salts with nearly degenerate d orbitals Fe's Mössbauer splittings were mostly 1.6 to 3 times too large."}, "notes": ["The gradients are for atoms at rest. Vzz is the tensor's principal value of largest size. A coupling is the size of eQVzz/h, for the isotope's tabulated quadrupole moment Q (Stone, IAEA, INDC(NDS)-0833, 2021). A site's number counts its element's sites in the structure's order.", "Spin–orbit coupling is left out, which can move the gradients at and beside Gd. In our tests it moved some heavy elements' by next to nothing, and Bi's in Bi₂Se₃ by over half.", "The gradient at Gd is less sure than the known error says: in our tests on three metals, Gd's was 0.4 to 1.6 times the measured one.", "The gradients are those of the magnetic state, whose order, uneven filling of the orbitals or slight distortion can give a site a gradient or an asymmetry that the structure's symmetry forbids. Where it makes a site's atoms differ, the largest is given. An NQR line leaves out the hyperfine field of that order, which would split it.", "Our tests had no ²H. Where water or a CH₃, NH₃ or NH₄ group turns, a measured coupling is an average, and can be far smaller.", "The remaining notes are on the crystal's structure and ground state.", "The gap in r²SCAN+rVV10 is typically 20 to 30% too narrow, by our tests.", "r²SCAN+rVV10 can choose the wrong magnetic order, or give one to a crystal that really has none."], "caution": "Some of these results are doubtful; see the notes after them.", "values": {"sites": {"Gd": {"Vzz_1e21_V_per_m2": 5.38, "asymmetry": 0.33, "isotope": "155Gd", "quadrupole_coupling_size_MHz": 165, "highest_NQR_line_MHz": 84.1}, "H1": {"Vzz_1e21_V_per_m2": 2.6, "asymmetry": 0.1, "isotope": "2H", "quadrupole_coupling_size_MHz": 0.18, "highest_NQR_line_MHz": 0.139}, "H2": {"Vzz_1e21_V_per_m2": 3.1, "asymmetry": 0.11, "isotope": "2H", "quadrupole_coupling_size_MHz": 0.214, "highest_NQR_line_MHz": 0.167}, "H3": {"Vzz_1e21_V_per_m2": 3.67, "asymmetry": 0.11, "isotope": "2H", "quadrupole_coupling_size_MHz": 0.254, "highest_NQR_line_MHz": 0.197}, "H4": {"Vzz_1e21_V_per_m2": 3.61, "asymmetry": 0.14, "isotope": "2H", "quadrupole_coupling_size_MHz": 0.249, "highest_NQR_line_MHz": 0.196}, "H5": {"Vzz_1e21_V_per_m2": 2.87, "asymmetry": 0.02, "isotope": "2H", "quadrupole_coupling_size_MHz": 0.198, "highest_NQR_line_MHz": 0.15}, "H6": {"Vzz_1e21_V_per_m2": 3.79, "asymmetry": 0.1, "isotope": "2H", "quadrupole_coupling_size_MHz": 0.262, "highest_NQR_line_MHz": 0.203}, "H7": {"Vzz_1e21_V_per_m2": 3.91, "asymmetry": 0.09, "isotope": "2H", "quadrupole_coupling_size_MHz": 0.27, "highest_NQR_line_MHz": 0.209}, "H8": {"Vzz_1e21_V_per_m2": 3.51, "asymmetry": 0.13, "isotope": "2H", "quadrupole_coupling_size_MHz": 0.242, "highest_NQR_line_MHz": 0.189}, "H9": {"Vzz_1e21_V_per_m2": 3.09, "asymmetry": 0.11, "isotope": "2H", "quadrupole_coupling_size_MHz": 0.213, "highest_NQR_line_MHz": 0.166}, "H10": {"Vzz_1e21_V_per_m2": 2.87, "asymmetry": 0.03, "isotope": "2H", "quadrupole_coupling_size_MHz": 0.198, "highest_NQR_line_MHz": 0.15}, "H11": {"Vzz_1e21_V_per_m2": 3.33, "asymmetry": 0.08, "isotope": "2H", "quadrupole_coupling_size_MHz": 0.23, "highest_NQR_line_MHz": 0.177}, "H12": {"Vzz_1e21_V_per_m2": 2.78, "asymmetry": 0.01, "isotope": "2H", "quadrupole_coupling_size_MHz": 0.192, "highest_NQR_line_MHz": 0.145}, "H13": {"Vzz_1e21_V_per_m2": 3.64, "asymmetry": 0.13, "isotope": "2H", "quadrupole_coupling_size_MHz": 0.252, "highest_NQR_line_MHz": 0.197}, "H14": {"Vzz_1e21_V_per_m2": 3.5, "asymmetry": 0.14, "isotope": "2H", "quadrupole_coupling_size_MHz": 0.242, "highest_NQR_line_MHz": 0.19}, "H15": {"Vzz_1e21_V_per_m2": 3.51, "asymmetry": 0.12, "isotope": "2H", "quadrupole_coupling_size_MHz": 0.243, "highest_NQR_line_MHz": 0.189}, "C1": {"Vzz_1e21_V_per_m2": 2.26, "asymmetry": 0.5}, "C2": {"Vzz_1e21_V_per_m2": 2.39, "asymmetry": 0.4}, "C3": {"Vzz_1e21_V_per_m2": 3.83, "asymmetry": 0.02}, "C4": {"Vzz_1e21_V_per_m2": 4.0, "asymmetry": 0.39}, "C5": {"Vzz_1e21_V_per_m2": 3.72, "asymmetry": 0.34}, "C6": {"Vzz_1e21_V_per_m2": 3.76, "asymmetry": 0.37}, "C7": {"Vzz_1e21_V_per_m2": 2.38, "asymmetry": 0.46}, "C8": {"Vzz_1e21_V_per_m2": 3.92, "asymmetry": 0.03}, "C9": {"Vzz_1e21_V_per_m2": 4.02, "asymmetry": 0.15}, "O1": {"Vzz_1e21_V_per_m2": -12.8, "asymmetry": 0.6, "Vzz_axis": "at 89° to its shortest bond (to C)", "isotope": "17O", "quadrupole_coupling_size_MHz": 7.91, "highest_NQR_line_MHz": 2.24}, "O2": {"Vzz_1e21_V_per_m2": -13.8, "asymmetry": 0.59, "Vzz_axis": "at 88° to its shortest bond (to C)", "isotope": "17O", "quadrupole_coupling_size_MHz": 8.57, "highest_NQR_line_MHz": 2.43}, "O3": {"Vzz_1e21_V_per_m2": -12.7, "asymmetry": 0.83, "Vzz_axis": "at 87° to the line to its nearest atom, an H", "isotope": "17O", "quadrupole_coupling_size_MHz": 7.88, "highest_NQR_line_MHz": 2.14}, "O4": {"Vzz_1e21_V_per_m2": -13.9, "asymmetry": 0.53, "Vzz_axis": "at 88° to its shortest bond (to C)", "isotope": "17O", "quadrupole_coupling_size_MHz": 8.59, "highest_NQR_line_MHz": 2.46}, "O5": {"Vzz_1e21_V_per_m2": -12.1, "asymmetry": 0.74, "Vzz_axis": "at 88° to its shortest bond (to C)", "isotope": "17O", "quadrupole_coupling_size_MHz": 7.46, "highest_NQR_line_MHz": 2.06}, "O6": {"Vzz_1e21_V_per_m2": -14.6, "asymmetry": 0.7, "Vzz_axis": "at 89° to the line to its nearest atom, an H", "isotope": "17O", "quadrupole_coupling_size_MHz": 9.02, "highest_NQR_line_MHz": 2.51}, "O7": {"Vzz_1e21_V_per_m2": -13.7, "asymmetry": 0.55, "Vzz_axis": "at 88° to its shortest bond (to C)", "isotope": "17O", "quadrupole_coupling_size_MHz": 8.46, "highest_NQR_line_MHz": 2.41}, "O8": {"Vzz_1e21_V_per_m2": -12.4, "asymmetry": 0.66, "Vzz_axis": "along b", "isotope": "17O", "quadrupole_coupling_size_MHz": 7.67, "highest_NQR_line_MHz": 2.15}, "O9": {"Vzz_1e21_V_per_m2": -14.5, "asymmetry": 0.72, "Vzz_axis": "at 89° to the line to its nearest atom, an H", "isotope": "17O", "quadrupole_coupling_size_MHz": 8.95, "highest_NQR_line_MHz": 2.48}, "O10": {"Vzz_1e21_V_per_m2": -12.5, "asymmetry": 0.8, "Vzz_axis": "at 87° to the line to its nearest atom, an H", "isotope": "17O", "quadrupole_coupling_size_MHz": 7.74, "highest_NQR_line_MHz": 2.11}, "O11": {"Vzz_1e21_V_per_m2": -14.3, "asymmetry": 0.69, "Vzz_axis": "at 89° to the line to its nearest atom, an H", "isotope": "17O", "quadrupole_coupling_size_MHz": 8.86, "highest_NQR_line_MHz": 2.47}, "O12": {"Vzz_1e21_V_per_m2": -10.8, "asymmetry": 0.93, "Vzz_axis": "at 87° to the line to its nearest atom, an H", "isotope": "17O", "quadrupole_coupling_size_MHz": 6.71, "highest_NQR_line_MHz": 1.8}}}, "structure": {"cell": {"a": 11.049, "b": 17.7, "c": 7.022, "beta": 117.61}, "sites": [["Gd", "4a", 0.0006, 0.1679, -0.0012], ["H", "4a", 0.03, 0.0618, 0.3619], ["H", "4a", 0.1278, 0.2261, 0.723], ["H", "4a", 0.1552, 0.138, 0.7609], ["H", "4a", 0.1966, 0.1352, 0.47], ["H", "4a", 0.2385, 0.4914, 0.2981], ["H", "4a", 0.2423, 0.2168, 0.4515], ["H", "4a", 0.2824, 0.2481, 0.0891], ["H", "4a", 0.3543, 0.3985, 0.0473], ["H", "4a", 0.3435, 0.2913, 0.7369], ["H", "4a", 0.3795, 0.1103, 0.856], ["H", "4a", 0.3751, 0.4137, 0.7296], ["H", "4a", 0.3865, 0.1315, 0.356], ["H", "4a", 0.4295, 0.2208, 0.1396], ["H", "4a", 0.4355, 0.4695, 0.1838], ["H", "4a", 0.4628, 0.2323, 0.8178], ["C", "4a", 0.0667, 0.4407, 0.5834], ["C", "4a", 0.0699, 0.4227, 0.0885], ["C", "4a", 0.1346, 0.4917, 0.1693], ["C", "4a", 0.1347, 0.3661, 0.6564], ["C", "4a", 0.1471, 0.3504, 0.1778], ["C", "4a", 0.2224, 0.0091, 0.1615], ["C", "4a", 0.3663, 0.0104, 0.3394], ["C", "4a", 0.4325, 0.0577, 0.9208], ["C", "4a", 0.4361, 0.0781, 0.4219], ["O", "4a", 0.0647, 0.3071, 0.5792], ["O", "4a", 0.1003, 0.2911, 0.0678], ["O", "4a", 0.1528, 0.1853, 0.8306], ["O", "4a", 0.1638, 0.0706, 0.0864], ["O", "4a", 0.1673, 0.0551, 0.5944], ["O", "4a", 0.1696, 0.1802, 0.3795], ["O", "4a", 0.2548, 0.3532, 0.354], ["O", "4a", 0.2605, 0.364, 0.7905], ["O", "4a", 0.3786, 0.253, 0.19], ["O", "4a", 0.3968, 0.2587, 0.6889], ["O", "4a", 0.4211, 0.4153, 0.1903], ["O", "4a", 0.4543, 0.4306, 0.7126]], "relaxed_in": "r²SCAN+rVV10", "starting_structure": "a measured one from the Crystallography Open Database"}, "ground_state": {"method": "r²SCAN+rVV10", "program": "dft", "energy_above_hull_meV_per_atom": 69, "magnetic_order": "ferromagnetic", "kind_of_order_is_decided_in_this_method": false}, "notes_on_the_results": {"notes": ["By Löwdin's projections, O11's p orbital along the axis of Vzz holds 1.94 electrons, and the two across it 1.56 each on average; O6's p orbital along the axis of Vzz holds 1.94 electrons, and the two across it 1.56 each on average; O9's p orbital along the axis of Vzz holds 1.93 electrons, and the two across it 1.56 each on average. These counts move charge from anions to cations, so they compare only between sites with like neighbours, and to about 0.03 electron. In our tests such counts followed large changes of a gradient, but not always those of about 10%.", "Where the asymmetry is near 1, Vzz's sign and axis say little.", "The remaining notes are on the crystal's structure and ground state.", "The magnetic order is undecided, since the lowest states are too close to rank with confidence."]}, "run_times": {"this_property": ["r²SCAN+rVV10 single point with electric field gradients (74 atoms, 72 k-points, spin-polarised): 3.7 min on 16 vCPUs (AMD EPYC).", "r²SCAN+rVV10 single point (74 atoms, 72 k-points, spin-polarised): 4.5 min on 16 vCPUs (AMD EPYC).", "Together these used 2.2 vCPU-hours."]}}